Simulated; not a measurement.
{"formula": "Ti12CoGa3", "space_group": "Pmm2", "property": "magnetic ground state among collinear orders", "method": {"name": "r²SCAN", "program": "dft", "known_error": "On metals of V to Ni other than oxides and halides in our tests, it told rightly whether a magnet has a net moment or is an antiferromagnet in 82 of 96, made strong magnets' net moments 14% too large on average, and gave moments to 13 of 22 that have no magnetic order. Its competing phases and elements may have used any of our builds. Put on one zero, their energies agreed within 0.13 meV per atom in nine of ten, but about one magnetic run in fifty ended in another state."}, "notes": ["The moments are spins alone, and a site's is that within a sphere whose radius is about 0.4 of its atom's shortest bond.", "A label such as Ti1 counts that element's sites, in the structure's order.", "r²SCAN puts the magnetic metals Cr, Fe and Co too low in energy beside many of their compounds, so one that has been made can seem unstable, most of all where that element is among its competing phases.", "Plain r²SCAN's moments in the antiferromagnetic metals that we tested were about right where the measured ones are large, but 1 to 2 μB too high where those are about 2 μB or less. Plain r²SCAN also gives moments, small or large, to many metals that have no magnetic order."], "caution": "Some of these results are doubtful; see the notes after them.", "structure": {"cell": {"a": 4.06, "b": 15.834, "c": 3.971}, "sites": [["Ti", "1a", 0, 0, 0], ["Ti", "1b", 0, 0.5, 0.0359], ["Ti", "2g", 0, 0.1198, 0.5272], ["Ti", "2g", 0, 0.2453, 0.0346], ["Ti", "2g", 0, 0.373, 0.5349], ["Ti", "2h", 0.5, 0.1173, 0.0394], ["Ti", "2h", 0.5, 0.3736, 0.035], ["Co", "1c", 0.5, 0, 0.5046], ["Ga", "1d", 0.5, 0.5, 0.5353], ["Ga", "2h", 0.5, 0.245, 0.535]], "relaxed_in": "r²SCAN", "starting_structure": "a calculated one from the Alexandria database"}, "values": {"magnetic_order": "antiferromagnetic", "kind_of_order_is_decided_in_this_method": true, "net_moment_μB_per_formula_unit": 0.0, "site_moments_μB": {"Ti1": [0.44, -0.44], "Ti2": [0.47, -0.47], "Ti4": [0.45, -0.45], "Ti3": [0.05, -0.05], "Ti6": [0.38, -0.38], "Ti5": [0.04, -0.04], "Ti7": [0.57, -0.57], "Co": [1.48, -1.48]}, "list_of_orders": [{"order": "spins opposed in half of the Co–Ti pairs at 2.85 Å, none of the Ti–Ti pairs at 4.03 Å, all of the Co–Co pairs at 4.03 Å and none of the Ti–Ti pairs at 5.69 Å (0.4 μB on only 1/5 of the Ti)", "energy_meV_per_magnetic_atom": -32}, {"order": "spins opposed in all of the Co–Co pairs at 4.03 Å (no moment on Ti)", "energy_meV_per_magnetic_atom": -28}, {"order": "the ground state's order (spins opposed in half of the Co–Ti pairs at 2.85 Å, half of the Ti–Ti pairs at 4.03 Å, half of the Co–Co pairs at 4.03 Å, half of the Ti–Ti pairs at 5.66 Å and all at 5.69 Å)", "energy_meV_per_magnetic_atom": -18.9}, {"order": "parallel spins (0.5 μB on only 1/5 of the Ti)", "energy_meV_per_magnetic_atom": 0}]}, "ground_state": {"method": "r²SCAN", "program": "dft", "energy_above_hull_meV_per_atom": 74}, "notes_on_the_results": {"notes": ["By their coarse meshes of k-points, the list's energies can be several meV off.", "The crystal's relaxation began in space group P4/mmm with 16 atoms in the primitive cell, and didn't keep that symmetry.", "Spins are opposed in all of the Co–Co pairs at 3.97 Å and in none at 4.06 Å. The spins form alternating (001) layers, 4.0 Å apart. In the usual tetragonal axes of the undistorted crystal, they are (100) layers.", "This is the lowest state found from ten collinear starts. The list's distances and energies, per Co, are from rougher runs with fewer k-points, on the structure relaxed from parallel spins. With the two compared states relaxed and with the full k-points, this state lies 49 meV per Co below parallel spins. The order that is lowest in the list has no final run to set against this one, so the pattern of the opposed spins is in doubt. The list leaves out further states, from +6.2 up.", "This order ends lower than in the list, after a relaxation that strains the crystal by up to 1.4% and shifts atoms by up to 0.12 Å."]}}